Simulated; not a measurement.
{"formula": "Co3SnB", "space_group": "Pm-3m", "property": "surface energy and work function", "of": {"face": "(1 1 0)", "terminations": ["2 Co, with CoSnB at 1.36 Å beneath it as cut", "CoSnB, with 2 Co at 1.36 Å beneath it as cut"]}, "method": {"name": "r²SCAN on a slab", "program": "dft", "known_error": "In our r²SCAN tests on four faces of Fe and Ni, work functions were 0.25 to 1.0 eV too low, and Fe's mean surface energy matched measurement; other magnets' are untested."}, "notes": ["The slab was started in the crystal's magnetic order, and no other was tried at the face.", "The surface stress is rough: in our test on one face of a metal, it went from 0.8 to 1.9 N/m with the mesh and the thickness.", "The moments are sizes, for each element's outermost atoms, however deep those lie. Each is within a sphere whose radius is about 0.4 of its atom's shortest bond, so a change in that bond at the face changes the value by that alone.", "The cut breaks 28.5 Co–Co (2.73 Å), 28.5 Co–Sn (2.73 Å) and 9.5 Co–B (1.93 Å) bonds per nm², for the two new faces together.", "The slab's two sides differ, so its energy and stress are their means, and any pair of numbers is in the order of the terminations.", "The slab is bare and stoichiometric. A learned potential (PET-OMat) chose its cut and starting positions, from which r²SCAN relaxed it, with its middle held. A reconstruction may have been missed, and no other thickness was tried.", "The values leave out spin–orbit coupling.", "The remaining notes are on the crystal's structure and ground state.", "r²SCAN puts the magnetic metals Cr, Fe and Co too low in energy beside many of their compounds, so one that has been made can seem unstable, most of all where that element is among its competing phases. r²SCAN puts grey tin, the reference for Sn, about 0.1 eV per atom too far below white tin, the metal (against the real difference in Mehl et al., arXiv:2010.07168). So a metal's formation energy can be about 0.1 eV too high for each Sn atom, as our fit to measured intermetallics also finds, with a wide scatter. That changes its energy above the hull only where elemental Sn is a competing phase.", "r²SCAN can give a metal moments that are too large, or that the real one lacks, and can choose the wrong order."], "caution": "Some of these results are doubtful; see the notes after them.", "structure": {"cell": {"a": 3.857}, "sites": [["Co", "3c", 0, 0.5, 0.5], ["Sn", "1a", 0, 0, 0], ["B", "1b", 0.5, 0.5, 0.5]], "relaxed_in": "r²SCAN", "starting_structure": "a calculated one from the Alexandria database", "slab": {"atoms": 20, "thickness_A": 10.9, "surface_cell": {"a": 3.86, "b": 5.45, "gamma": 90.0}}}, "values": {"mean_surface_energy_J_per_m2": 2.09, "work_function_eV": [4.0, 4.78], "mean_tensile_surface_stress_averaged_over_directions_N_per_m": 2.4, "outer_atoms_move_out_from_slab_middle_A": [{"Co": -0.1}, {"Co": -0.18, "Sn": -0.02, "B": 0.1}], "moment_within_spheres_of_topmost_atoms_μB": [{"Co": 1.56}, {"Co": 0.04}], "their_moment_within_spheres_in_the_crystal_μB": [{"Co": 1.01}, {"Co": 1.01}]}, "ground_state": {"method": "r²SCAN", "program": "dft", "energy_above_hull_meV_per_atom": 136, "magnetic_order": "ferromagnetic"}, "notes_on_the_results": {"notes": ["The final run leaves forces of up to 0.45 eV/Å, so the slab isn't fully relaxed.", "The final run lies 0.03 J/m² above the end of the relaxation, so it may be in another state of its spins or orbitals, in which the atoms weren't relaxed.", "Another cut of this face gives 2.0 J/m²."]}, "run_times": {"this_property": ["The learned potential PET-OMat, first guess at the structure, which DFT may not use (5 atoms): 12 s on 4 vCPUs (AMD EPYC).", "The learned potential PET-OMat, screening and relaxations of candidate slabs, 3 runs (at most 96 atoms): from 34 s (1 face) to 2.0 min (7 faces) on 16 vCPUs (AMD EPYC), summing to 3.4 min.", "r²SCAN relaxation in a fixed cell (15 atoms, 100 k-points, spin-polarised, cell with vacuum, 4 steps): 42 s on 4 vCPUs (AMD EPYC 9R45).", "r²SCAN relaxation in a fixed cell, 4 runs (spin-polarised, cell with vacuum): from 27 s (25 atoms, 49 k-points, 4 steps) to 1.8 min (50 atoms, 28 k-points, 5 steps) on 16 vCPUs (AMD EPYC), summing to 3.8 min.", "r²SCAN single point, 7 runs (spin-polarised): from 26 s (15 atoms, 225 k-points, cell with vacuum) to 2.3 min (50 atoms, 60 k-points, cell with vacuum) on 16 vCPUs, summing to 8.5 min.", "r²SCAN single point, 3 runs (5 atoms, spin-polarised): from 17 s (3,000 k-points) to 41 s (3,600 k-points) on 4 vCPUs, summing to 83 s.", "Together these used 4.3 vCPU-hours.", "These runs were for 5 cuts of its faces together."]}}